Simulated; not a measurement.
{"formula": "NiPd4Zn3", "space_group": "P4/mmm", "property": "magnetic moments under pressure", "method": {"name": "r²SCAN, from cells of slightly less and more volume with the shape and atoms relaxed, at 0 K", "program": "dft", "known_error": "In our tests of r²SCAN on three strongly magnetic metals, the net moment's fall with pressure was within 12% of the measured one in two of them, but three times too small in YFe₂, and in 29 crystals whose d ln m/d ln V was 1 or more, another meta-GGA found no magnetic order in half, and typically differed by a factor of two in the rest."}, "notes": ["The remaining notes are on the crystal's structure and ground state.", "r²SCAN can give a metal moments that are too large, or that the real one lacks, and can choose the wrong order."], "caution": "Some of these results are doubtful; see the notes after them.", "structure": {"cell": {"a": 4.313, "c": 5.856}, "sites": [["Ni", "1a", 0, 0, 0], ["Pd", "4i", 0, 0.5, 0.248], ["Zn", "1b", 0, 0, 0.5], ["Zn", "1c", 0.5, 0.5, 0], ["Zn", "1d", 0.5, 0.5, 0.5]], "relaxed_in": "r²SCAN", "starting_structure": "a calculated one from the Alexandria database"}, "values": {"log_moment_slope_with_log_volume": 2.79, "hydrostatic_bulk_modulus_GPa": 165}, "ground_state": {"method": "r²SCAN", "program": "dft", "energy_above_hull_meV_per_atom": 37, "magnetic_order": "ferromagnetic"}, "notes_on_the_results": {"notes": ["With 2% less and more volume (steps of 0.02 in ln V), and the shape and atoms relaxed, in the same magnetic order, the pressure changes by +3.48 and −3.14 GPa, which is a bulk modulus of 165 GPa. Each 1% of volume changes a by 0.39% and c by 0.23%.", "The integral of the spin density's size, which is 0.12 μB per atom, changes by −5.82% when squeezed and by +5.36% when stretched, so d ln m/d ln V is 2.79. The net moment changes by −0.038 and +0.036 μB per formula unit.", "In this method a strain lowers the structure's energy, so it is mechanically unstable, and these results are for it with its symmetry kept."]}, "run_times": {"this_property": ["r²SCAN relaxation in a fixed cell, 7 runs (8 atoms, 768 k-points, spin-polarised): from 12 s (1 step) to 20 s (3 steps) on 16 vCPUs (AMD EPYC), summing to 1.9 min."]}}